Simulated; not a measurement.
{"property": "XPS core-level shifts at a defect", "host": "wurtzite ZnO", "formula": "ZnO", "space_group": "P6_3mc", "defect": "Li on a site of Zn next to a vacancy of O", "symbol": "Li_Zn–v_O(-1)", "charge": -1, "series": ["Core-level shifts of Li in wurtzite ZnO", "Core-level shifts of the host's atoms around a guest on a site of Zn next to a vacancy of O in wurtzite ZnO"], "method": "Every value is calculated by DFT, and not measured, in the plane-wave PAW program VASP 6.6.1. The cell has 140 sites, on a lattice from r²SCAN in our DFT code, with one mean-value k-point, a cutoff of 410 eV, a finer grid for the density than usual and the PAW files Li_GW, O and Zn. The start is the lowest state of this charge in an earlier search of many sites, shapes and spins, in r²SCAN and HSE06. Its relaxation is in the meta-GGA r²SCAN, as a closed shell. That state's bonds, charges and core levels are used to choose at most three atoms, within 5.5 Å of the defect. On that structure, r²SCAN, the screened hybrid HSE06 and the GGA PBEsol give each one's binding energy as the difference of two total energies (ΔSCF), without and with a whole core hole. Its electron leaves the cell, the valence electrons relax, and the atoms and the other core electrons are held. The hole has no spin, and there is no spin–orbit coupling. Such an energy holds a constant of the PAW file, so only its shift is given, from a reference in the same supercell. Our own code aligns each cell with the perfect one by its far atoms' core levels, and takes out the potential of a charged defect's images, as Kumagai and Oba's point charges (Phys. Rev. B 89, 195205) in the crystal's calculated static permittivity. Bader charges are from critic2, with the smooth valence density summed in the whole density's basins, so they can differ from all-electron ones. The warm-ups start from neutral atoms' density, which in a charged cell draws a harmless warning from VASP's mixer (BRMIX).", "definitions": "A positive shift is to a higher binding energy. It's that between two peaks of one sample, with one Fermi level, in the limit of few defects. A defect that moves the Fermi level also moves all the peaks together, which isn't counted. A charged defect's own potential is counted, with no screening by free carriers or by a nearby defect of the other sign. The initial-state part is from the Kohn–Sham core level in the ground state, and the screening part is the rest, which is negative where the electrons screen the hole better than at the reference. The final state is the one that an SCF with a closed shell reached, and there are no satellites, widths or intensities. Few atoms lie beside a dilute defect, so a shift doesn't show that its peak could be seen. A small v is a vacancy.", "lab_check": "This method missed its lab check, whose mark was a mean miss of 25%. On 36 shifts of a host's atom with one or two known bonds changed, r²SCAN's mean miss was 0.63 eV, or 56% of the measured shifts' mean size (59% in HSE06 and 52% in PBEsol). Of the 34 that were measured at 0.3 eV or more, it gave 33 the right sign and 1 almost no shift, but it gave the smaller shift of Si–H in silicon the wrong sign. All are lines of O, C, Si, Ge or As, so no metal's line was checked, and none was measured at a lone defect in a bulk crystal. They are of the same bond at a surface, at an interface or in a film, where its strain, screening and charge differ. Our shift was too large in 13 of the 14 where our defect was charged (mostly O–H), and too small in 15 of the 22 where it was neutral. On 6 shifts between two forms of a guest, mostly in heavily doped or implanted samples, r²SCAN's mean miss was 2.55 eV (89%), with every sign right. Most of that miss is from two shifts in SiO₂ between forms of opposite charge, which it made about 2.5 times too large.", "known_error": "In our tests in r²SCAN, a cell about twice as large moved 35 shifts at 16 charged defects by a mean 0.02 eV (1.5% of their mean size) and at most 0.08, and 12 shifts at 6 neutral ones by a mean 0.04 eV (6%) and at most 0.15, at a deep defect in silicon. A cutoff of 600 eV with harder PAW files for the light elements moved 20 shifts by a mean 0.01 eV (0.7%). Like atoms' core levels in the perfect cells differ by up to 0.04 eV, and mostly by under 0.01, so a shift of under 0.1 eV means little. Searching 61 defects again, with three times the random moves, found a lower state at 7 of their 183 stable charges (4%).", "notes": ["Any electrons in the empty site are counted in its neighbours' Bader charges, and can be shared out unevenly among like atoms, so only their sum is reliable."], "lines": [{"line": "Li 1s", "atom": "Li1", "which": "the defect's own Li", "neighbours_in_r²SCAN": "3 O at 1.90 to 1.91 Å", "Bader_charge_in_r²SCAN_e": 0.85, "against": "the line of Li_Zn(-1) in the same crystal", "shift_eV": {"r²SCAN": 0.5, "HSE06": 0.49, "PBEsol": 0.47}, "agreement_between_methods": "The three methods agree on the sign. They span 0.03 eV, or 6% of their mean size.", "parts_in_r²SCAN_eV": {"initial_state": 0.62, "screening": -0.12}, "alignment_and_images_included_in_r²SCAN_eV": -0.01, "reference_sites_in_r²SCAN": [{"neighbours": "4 O at 1.97 to 1.98 Å", "Bader_charge_e": 0.86}]}, {"line": "Zn 2p", "atom": "Zn4", "which": "the Zn whose bonds the defect changes most, or one of several such, which is on or near a site of its own, 1.7 Å from the nearest part of the defect", "neighbours_in_r²SCAN": "3 O at 2.02 Å and 2 Zn at 2.67 to 2.68 Å", "Bader_charge_in_r²SCAN_e": 0.87, "against": "the line of Zn in the perfect crystal", "shift_eV": {"r²SCAN": -0.12, "HSE06": -0.17, "PBEsol": -0.09}, "agreement_between_methods": "The three methods don't settle the sign, as at least one is within 0.1 eV of zero. They span 0.08 eV, or 63% of their mean size.", "parts_in_r²SCAN_eV": {"initial_state": 0.51, "screening": -0.63}, "alignment_and_images_included_in_r²SCAN_eV": -0.42, "reference_sites_in_r²SCAN": [{"neighbours": "4 O at 1.97 to 1.98 Å", "Bader_charge_e": 1.27}]}, {"line": "O 1s", "atom": "O6", "which": "the O whose bonds the defect changes most, or one of several such, which is on or near a site of its own, 1.9 Å from the nearest part of the defect", "neighbours_in_r²SCAN": "1 Li at 1.90 Å and 3 Zn at 1.93 to 1.94 Å", "Bader_charge_in_r²SCAN_e": -1.31, "against": "the line of O in the perfect crystal", "shift_eV": {"r²SCAN": -0.89, "HSE06": -0.92, "PBEsol": -0.87}, "agreement_between_methods": "The three methods agree on the sign. They span 0.05 eV, or 6% of their mean size.", "parts_in_r²SCAN_eV": {"initial_state": -1.0, "screening": 0.11}, "alignment_and_images_included_in_r²SCAN_eV": -0.42, "reference_sites_in_r²SCAN": [{"neighbours": "4 Zn at 1.97 to 1.98 Å", "Bader_charge_e": -1.27}]}], "structure_in_r²SCAN": {"shape": "One Li lies on a 4-fold site of Zn, with 3 O at 1.90 to 1.91 Å. A 4-fold site of O is empty, 2.23 Å from the Li. Of the host's other atoms, these have drawn together: Zn–Zn from 3.21 to 2.67 Å, Zn–Zn from 3.24 to 2.69 Å and Zn–Zn from 3.21 to 2.68 Å.", "largest_force_eV_per_Å": 0.02, "triplet_above_the_closed_shell_at_this_structure_and_k_point_eV": 1.91, "nearest_and_most_shifted_atoms": {"columns": "atom, x, y and z (Å from the defect's middle), Bader charge (e), and initial-state shift (eV; Li 1s, O 1s and Zn 2p) from its own site in the perfect crystal, or for one of the defect's own atoms from its reference", "rows": ["Li1 0.916 -0.526 0.360 +0.85 +0.62", "Zn2 -2.316 -0.217 0.151 +0.87 +0.50", "Zn3 -0.969 2.114 0.146 +0.87 +0.50", "Zn4 -0.971 0.561 -2.031 +0.87 +0.51", "O5 0.725 -2.280 -0.341 -1.31 -1.00", "O6 2.343 0.513 -0.345 -1.31 -1.00", "O7 0.726 -0.417 2.258 -1.31 -0.96", "Zn8 3.934 -0.405 0.268 +1.26 -0.42", "Zn9 2.314 -3.205 0.271 +1.26 -0.42", "Zn10 0.712 -2.262 2.849 +1.27 -0.44", "Zn11 2.316 0.516 2.854 +1.27 -0.44", "O12 0.614 -0.353 -2.894 -1.27 -0.40", "O13 -0.918 2.365 2.158 -1.27 -0.38", "O14 -2.509 -0.387 2.161 -1.27 -0.37", "O15 -2.498 -2.173 -0.339 -1.27 -0.38", "O16 0.638 3.248 -0.344 -1.27 -0.38", "Zn17 -0.888 -3.156 0.267 +1.26 -0.45", "O18 -4.135 0.526 -0.357 -1.28 -0.45"]}, "references": {"Li_Zn(-1)": "One Li lies on a 4-fold site of Zn, with 4 O at 1.97 to 1.98 Å."}, "primitive_cell_Å": ["3.2354 0.0000 0.0000", "-1.6177 2.8020 0.0000", "0.0000 0.0000 5.2115"], "supercell_matrix": [[2, 4, -1], [1, -3, -1], [-4, -3, -1]], "nearest_image_Å": 12.4}, "run_times": ["r²SCAN relaxation in VASP, with core levels and a triplet's single point, 2 runs (139 to 140 atoms): 695 to 739 s each on 16 vCPUs (AMD EPYC).", "r²SCAN relaxation of the perfect cell in VASP, with core levels (140 atoms): 606 s on 16 vCPUs (AMD EPYC).", "r²SCAN single point in VASP, and its Bader charges in critic2, 3 runs (139 to 140 atoms): 457 to 525 s each on 16 vCPUs (AMD EPYC).", "r²SCAN single points without a core hole and with each, in VASP, from a semilocal warm-up, 4 runs (139 to 140 atoms): 457 to 1,469 s each on 16 vCPUs (AMD EPYC, Intel Xeon).", "HSE06 single point without a core hole, in VASP, from a semilocal warm-up, 3 runs (139 to 140 atoms): 999 to 1,458 s each on 16 vCPUs (Intel Xeon).", "HSE06 single point with a core hole, in VASP, from a semilocal warm-up, 6 runs (139 to 140 atoms): 1,057 to 1,996 s each on 16 vCPUs (AMD EPYC, Intel Xeon).", "PBEsol single points without a core hole and with each, in VASP, from a semilocal warm-up, 4 runs (139 to 140 atoms): 369 to 703 s each on 16 vCPUs (AMD EPYC).", "PBEsol single point without a core hole, in VASP, from a semilocal warm-up (140 atoms): 241 s on 16 vCPUs (AMD EPYC)."]}